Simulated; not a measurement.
{"formula": "La2Au6Si3", "space_group": "P-62m", "property": "Mössbauer parameters", "of": {"nucleus": "197Au"}, "method": {"name": "r²SCAN", "program": "dft", "known_error": "Those of linear gold(I) were 11 to 38% too small, and those of square-planar gold(III) up to 1.9 mm/s off, most of all where the measured one is near zero."}, "notes": ["Spin–orbit coupling is left out, which can move the gradients at and beside Au. In our tests it moved some heavy elements' by next to nothing, and Bi's in Bi₂Se₃ by over half.", "The line was fitted to shifts from −1.47 to +2.45 mm/s, so one outside that range may be further off."], "structure": {"cell": {"a": 7.692, "c": 4.415}, "sites": [["La", "2c", "1/3", "2/3", 0], ["Au", "3f", 0.2115, 0, 0], ["Au", "3g", 0.6685, 0, 0.5], ["Si", "3g", 0.3464, 0, 0.5]], "relaxed_in": "r²SCAN", "starting_structure": "a calculated one from the Alexandria database"}, "values": {"sites": {"Au1": {"isomer_shift_mm_per_s": null, "quadrupole_splitting_mm_per_s": 1.73, "Vzz_1e21_V_per_m2": 16.3, "asymmetry": 0.04, "Vzz_axis": "at right angles to c"}, "Au2": {"isomer_shift_mm_per_s": null, "quadrupole_splitting_mm_per_s": 2.58, "Vzz_1e21_V_per_m2": 24.1, "asymmetry": 0.27, "Vzz_axis": "along c"}}}, "ground_state": {"method": "r²SCAN", "program": "dft", "energy_above_hull_meV_per_atom": 0, "magnetic_order": "none"}, "notes_on_the_results": {"notes": ["The parameters are for atoms at rest. Velocities are for the γ ray of 77.3 keV. The splitting has the sign of eQVzz, for the ground level's tabulated quadrupole moment Q of +547 mb (Stone, IAEA, INDC(NDS)-0833, 2021). A site's number counts its element's sites in the structure's order.", "At Au1 the isomer shift comes out as +3.80 mm/s.", "At Au2 the isomer shift comes out as +3.35 mm/s.", "By Löwdin's projections in the DFT code, Au1's d orbitals hold 9.60 electrons, and dxy + dx²−y² − (dxz + dyz)/2 − dz² is −0.07, with z along the axis of Vzz; Au2's d orbitals hold 9.59 electrons, and dxy + dx²−y² − (dxz + dyz)/2 − dz² is −0.08, with z along the axis of Vzz. These counts move charge from anions to cations, so they compare only between sites with like neighbours, and to about 0.03 electron. A positive imbalance makes Vzz more positive, but uneven p orbitals, which aren't counted, often outweigh it.", "The isomer shift is against a source in Pt, from the density at the nucleus by a straight line that is fitted to the measured shifts of 12 sites. It misses those by nearly a fifth of their range, so the shift isn't given as a value."]}, "run_times": {"this_property": ["r²SCAN single point with electric field gradients (11 atoms, 1,215 k-points): 1.8 min on 4 vCPUs (Intel Xeon).", "r²SCAN single point with electric field gradients on a coarser k-mesh as a check (11 atoms, 539 k-points): 74 s on 4 vCPUs (Intel Xeon).", "r²SCAN single point (11 atoms, 539 k-points): 47 s on 4 vCPUs (AMD EPYC).", "Together these used 15 vCPU-minutes."]}}